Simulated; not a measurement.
{"formula": "LaMnNi3Al", "space_group": "P-6m2", "property": "electric field gradients and quadrupole couplings", "method": {"name": "r²SCAN", "program": "our DFT code", "known_error": "In our tests on 74 crystals, none a known magnet or with a U, 83 quadrupole couplings lay typically 10% from the measured ones, but small ones can be far off, and in four salts with nearly degenerate d orbitals Fe's Mössbauer splittings were mostly 1.6 to 3 times too large."}, "notes": ["The gradients are for atoms at rest. Vzz is the tensor's principal value of largest size. A coupling is the size of eQVzz/h, for the isotope's tabulated quadrupole moment Q (Stone, IAEA, INDC(NDS)-0833, 2021).", "The gradient at Ni is less sure than the known error says. In our repeats of gradients over 0.3 × 10²¹ V/m² that passed our other checks, our DFT code's and VASP's sizes differed by over a quarter at 17 of 48 sites of Ni and 12 of 44 of Ir, against 4% of all others.", "The gradients are those of the magnetic state, whose order, uneven filling of the orbitals or slight distortion can give a site a gradient or an asymmetry that the structure's symmetry forbids. Where it makes a site's atoms differ, the largest is given. An NQR line leaves out the hyperfine field of that order, which would split it.", "The remaining notes are on the crystal's structure and ground state.", "r²SCAN can give a metal moments that are too large, or that the real one lacks, and can choose the wrong order."], "caution": "Some of these results are doubtful; see the notes after them.", "values": {"sites": {"La": {"Vzz_1e21_V_per_m2": 5.24, "asymmetry": 0.0, "isotope": "139La", "quadrupole_coupling_size_MHz": 26.1, "highest_NQR_line_MHz": 5.6}, "Mn": {"Vzz_1e21_V_per_m2": -5.08, "asymmetry": 0.0, "isotope": "55Mn", "quadrupole_coupling_size_MHz": 40.6, "highest_NQR_line_MHz": 12.2}, "Ni": {"Vzz_1e21_V_per_m2": -1.34, "asymmetry": 0.55, "isotope": "61Ni", "quadrupole_coupling_size_MHz": 5.25, "highest_NQR_line_MHz": 2.75}, "Al": {"Vzz_1e21_V_per_m2": -2.16, "asymmetry": 0.0, "Vzz_axis": "along c", "isotope": "27Al", "quadrupole_coupling_size_MHz": 7.66, "highest_NQR_line_MHz": 2.3}}}, "structure": {"cell": {"a": 5.295, "c": 3.86}, "sites": [["La", "1a", 0, 0, 0], ["Mn", "1c", "1/3", "2/3", 0], ["Ni", "3k", 0.5009, 0.4991, 0.5], ["Al", "1e", "2/3", "1/3", 0]], "relaxed_in": "r²SCAN", "starting_structure": "a calculated one from the Materials Project"}, "ground_state": {"method": "r²SCAN", "program": "our DFT code", "energy_above_hull_meV_per_atom": 58, "magnetic_order": "ferromagnetic"}, "notes_on_the_results": {"notes": ["By Löwdin's projections, Al's p orbital along the axis of Vzz holds 0.93 electrons, and the two across it 0.85 each on average. These counts move charge from anions to cations, so they compare only between sites with like neighbours, and to about 0.03 electron. In our tests an imbalance of under 0.2 electron followed the gradient poorly.", "At La, Mn and Ni, a coarser mesh of k-points may change the gradient by up to a quarter, or by 0.04 × 10²¹ V/m² where it is small."]}, "run_times": {"this_property": ["Our DFT code, r²SCAN single point with electric field gradients (6 atoms, 5,376 k-points, spin-polarised): 66 s on 16 vCPUs (AMD EPYC).", "Our DFT code, r²SCAN single point with electric field gradients (6 atoms, 2,448 k-points, spin-polarised): 2.2 min on 4 vCPUs (AMD EPYC).", "Our DFT code, r²SCAN single point (6 atoms, 1,872 k-points, spin-polarised): 2.1 min on 4 vCPUs (AMD EPYC).", "Together these used 35 vCPU-minutes."]}}